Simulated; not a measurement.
{"material": "amorphous Ta₂O₅", "defect": "Zr in place of Ta", "method": "These results are calculated by density functional theory, in the hybrid HSE06 unless a key names another functional. The film is modelled by 6 periodic cells, with no surface, which were chosen from 8 for a low energy and a wide gap. First the learned potential PET-MAD-S 1.6 quenched them from the melt at about 70 K/ps, with springs to keep hot anions from pairing. r²SCAN then aged each by keeping whichever of over 100 local disturbances lowered it, and r²SCAN+rVV10 relaxed it to zero stress. Plain r²SCAN then relaxed its atoms once more. Each site is a random Ta atom of a cell. The film only relaxes about the defect, and isn't melted or annealed with it, so an impurity that was there during growth may be bonded otherwise. Our plane-wave PAW DFT code relaxed each charge at fixed volume and spin, first in r²SCAN (500 eV) from distorted starts and from the neighbouring charges' structures, and then in HSE06 (450 eV) from the best of those, at Γ. Spin–orbit coupling and zero-point motion are left out. Charged cells have Kumagai and Oba's correction, and vertical levels that of Gake et al., both in our own code, with the film's dielectric constants from perturbation theory in r²SCAN, at Γ in one to three of its cells.", "known_error": "In our tests, mostly on vacancies, H and main-group guests in oxides and nitrides, a site's thermodynamic level in HSE06 moved by 0.05 eV in VASP at the same structures (root mean square), by 0.2 in a cell four times as large, and by 0.2 with 60% more starts, which moved a mean of six sites by 0.1. Most hardly moved, and a few by 1 eV or more. Those starts moved HSE06's vertical levels by 0.4 eV, and formation energies in both HSE06 and r²SCAN by 0.2, apart from two sites in Si₃N₄. Where we compared them, HSE06's gaps of such cells lay from about 1.5 eV under measured ones (SiO₂ and AlN) to about 1 over (Nb₂O₅), so whether a level near an edge is in a real film's gap isn't settled.", "check_against_measurements": "In HSE06, eleven vertical levels in amorphous oxides were 0.9 eV from measured absorption, photoemission and detrapping energies (root mean square), which misses our bar of 0.6, though an absorption also has the attraction that these leave out. The error in a change was 1.2 eV, against 2.1 for predicting none. HSE06's thermodynamic levels in two silicate glasses failed against redox potentials in melts: under 80% of pairs were in order, and changes were worse than predicting none. A melt compensates each charge and these cells don't, and the errors follow the defect's charge, by about 1 eV for each unit.", "definitions": "A level is the Fermi level at which two relaxed charges are equal in energy, whatever barrier lies between them. A vertical level keeps the atoms of its first charge, and has no attraction between electron and hole. Each method's edges are its own highest filled and lowest empty levels of the same cell with nothing added. They can be tail states, and they and the film's own traps can lie on the miscoordinated atoms that a fast quench leaves. U is the level at which a charge gains an electron less that at which it loses one. It is given only at sites where every carrier is on or beside the defect, and the spin on the Zr changes in both steps with no bond between anions made or broken, so its mean needn't be the difference of the mean levels. A carrier counts as spread if under about half of it lies in a sphere of 15 atoms' volume. So small a cell can't hold a shallow, hydrogen-like state. A state with no unpaired electron is spin-restricted. Each method has its own state of each charge, which is the lowest that it found, except that one with a spread carrier has to be 0.7 eV lower to count, and one with a carrier trapped elsewhere 0.5 eV. Charges that weren't tried can be lower, as the film itself can trap further carriers. A bond is any contact within 0.45 Å of the covalent radii's sum that no third atom bridges at over 80°. Formation energies have the Fermi level at the method's own valence edge, and exchange atoms with ω-Zr and bcc Ta. They leave out what the glass itself gained, where undoing the defect shows a gain. If the Zr held all the change, its formal valence would be the charge plus 5. An atom's spin or share is that in its Voronoi cell.", "charges_tried": ["0", "−1", "−2"], "site": "1 of 6", "place_angstrom": [4.61, 0.02, 3.74], "bonds_of_the_Ta_that_was_there_in_r2scan": "O at 1.90, O at 1.90, O at 1.92, O at 2.00, O at 2.05, O at 2.11 Å", "the_host_cells_atoms_by_number_of_bonds_in_r2scan": {"O": {"2": 53, "3": 22}, "Ta": {"5": 9, "6": 20, "7": 1}}, "structure_before_relaxing_made_from_the_r2scan_host": {"lattice_angstrom": [[11.413, -0.349, -0.217], [-0.349, 11.32, 0.13], [-0.217, 0.13, 11.125]], "positions_angstrom": {"O1": [8.39, 8.03, 9.64], "O2": [5.21, 3.06, 1.51], "O3": [7.69, 10.3, 8.72], "O4": [4.25, 1.83, 8.13], "O5": [6.27, 1.08, 4.28], "O6": [5.85, 6.81, 9.1], "O7": [4.13, 5.44, 6.31], "O8": [10.69, 1.02, 4.06], "O9": [8.63, 0.53, 6.04], "O10": [5.92, 9.08, 10.5], "O11": [3.2, 9.25, 10.87], "O12": [-0.06, 3.34, 7.17], "O13": [9.57, 10.36, 0.02], "O14": [6.86, 10.73, 1.04], "O15": [0.57, 10.47, 2.25], "O16": [1.5, 1.7, 1.94], "O17": [8.65, 8.27, 1.44], "O18": [6.28, 3.87, 9.94], "O19": [6.14, 5.51, 0.68], "O20": [3.11, 7.39, 8.04], "O21": [9.28, 5.94, 2.8], "O22": [1.87, -0.03, 10.65], "O23": [9.98, 3.54, 9.46], "O24": [7.25, 4.32, 3.04], "O25": [9.88, 3.52, 2.8], "O26": [8.43, 2.85, 4.96], "O27": [3.79, 1.83, 3.54], "O28": [4.26, 0.06, 5.82], "O29": [0.79, 9.4, 8.11], "O30": [2.76, 4.32, 2.14], "O31": [4.85, 0.27, 10.2], "O32": [7.99, 2.65, 7.74], "O33": [5.07, 8.6, 1.82], "O34": [8.62, 4.3, 0.26], "O35": [10.56, 4.83, 5.13], "O36": [10.38, 7.06, 7.51], "O37": [-0.1, 9.56, 10.89], "O38": [4.64, -0.11, 1.82], "O39": [7.36, 7.9, 7.12], "O40": [9.51, 7.58, 5.26], "O41": [2.03, 5.76, 4.74], "O42": [10.84, 8.05, 3.03], "O43": [1.51, 5.67, 7.2], "O44": [3.31, 2.27, -0.01], "O45": [3.38, 6.04, 10.67], "O46": [-0.06, 10.22, 5.11], "O47": [5.37, 9.81, 4.08], "O48": [7.79, 2.05, 1.37], "O49": [1.08, 4.5, 9.56], "O50": [0.58, 5.94, 2.25], "O51": [5.66, 3.14, 6.14], "O52": [4.26, 6.37, 3.05], "O53": [8.23, 5.36, 8.29], "O54": [10.3, 0.76, 1.53], "O55": [6.51, 0.71, 7.27], "O56": [1.75, 1.97, 8.68], "O57": [1.31, 8.18, 5.63], "O58": [0.87, 3.44, 4.14], "O59": [4.16, 7.89, 5.22], "O60": [0.0, 1.75, 10.65], "O61": [-0.08, 3.71, 1.16], "O62": [7.08, 7.5, 3.71], "O63": [2.76, 10.75, 8.67], "O64": [1.24, 7.51, 9.92], "O65": [10.34, 6.47, 0.13], "O66": [8.16, 1.45, 9.95], "O67": [2.15, 7.98, 2.87], "O68": [8.76, 9.84, 3.85], "O69": [7.89, 5.47, 5.55], "O70": [9.85, 9.88, 6.76], "O71": [5.2, 9.53, 7.87], "O72": [10.32, 0.97, 8.2], "O73": [2.59, 10.44, 4.03], "O74": [3.85, 4.58, 8.75], "O75": [2.52, 3.27, 6.22], "Ta76": [1.1, 9.34, 3.69], "Ta77": [3.37, 2.61, 1.91], "Ta78": [1.64, 9.44, 9.86], "Ta79": [-0.04, 2.52, 2.77], "Ta80": [3.16, 1.22, 9.7], "Ta81": [8.88, 4.51, 4.22], "Ta82": [5.29, 7.96, 3.55], "Ta83": [5.01, 10.03, 0.52], "Ta84": [5.13, 5.49, 10.12], "Ta85": [-0.27, 8.85, 6.7], "Ta86": [9.63, 10.88, 5.09], "Ta87": [9.72, 8.22, -0.1], "Ta88": [4.08, 3.7, 7.03], "Ta89": [6.92, 3.82, 1.33], "Ta90": [2.92, 6.97, 6.23], "Ta91": [0.11, 2.85, 9.08], "Ta92": [0.8, 4.33, 5.88], "Ta93": [10.36, 4.92, 1.32], "Ta94": [4.39, 11.24, 7.65], "Ta95": [8.16, 3.8, 9.28], "Ta96": [2.38, 6.06, 2.94], "Ta97": [8.63, 6.63, 6.84], "Ta98": [8.56, 0.57, 0.56], "Ta99": [8.53, 0.69, 8.09], "Ta100": [6.61, 8.67, 8.83], "Ta101": [0.32, 0.05, 0.55], "Ta102": [9.0, 7.9, 3.32], "Ta103": [2.12, 6.02, 9.21], "Ta104": [7.01, 1.89, 5.72], "Zr105": [4.61, 0.02, 3.74]}}, "gap_in_hse06_ev": 4.85, "gap_in_r2scan_ev": 3.75, "levels": [{"charges": "0/−1", "above_valence_edge_in_hse06_ev": 1.31, "below_conduction_edge_in_hse06_ev": 3.55, "above_valence_edge_in_r2scan_ev": 0.64, "notes_on_hse06": ["Here the spin changes on the atoms beside the Zr, and hardly on the Zr itself."]}, {"charges": "−1/−2", "above_valence_edge_in_hse06_ev": 4.58, "below_conduction_edge_in_hse06_ev": 0.28, "above_valence_edge_in_r2scan_ev": 3.75, "notes_on_hse06": ["Here a carrier lies mainly on the film's atoms beyond the defect's first neighbours at charge −2, in a trap that the film has anyway or that the defect made."]}], "vertical_levels": [{"from_charge": "0", "to_charge": "−1", "above_valence_edge_in_hse06_ev": 3.22, "below_conduction_edge_in_hse06_ev": 1.64}], "states_in_hse06": [{"charge": "0", "unpaired_electrons": 1, "carriers": "on or beside the defect", "lowest_of_the_charges_tried_at_fermi_levels": "below 1.31 eV", "formation_energy_in_r2scan_ev": 1.12, "bonds_of_the_added_Zr": "O at 1.99, O at 2.01, O at 2.07, O at 2.10, O at 2.12, O at 2.14 Å", "atoms_with_most_spin": [{"atom": "O47", "spin": 0.62, "from_the_added_atom_angstrom": 2.1, "bonds": "Ta at 1.95, Zr at 2.12 Å"}, {"atom": "O33", "spin": 0.4, "from_the_added_atom_angstrom": 3.5, "bonds": "Ta at 1.88, Ta at 2.04 Å"}], "other_minima": [{"uncorrected_energy_over_this_in_hse06_ev": 0.12, "unpaired_electrons": 1}, {"uncorrected_energy_over_this_in_hse06_ev": 0.45, "unpaired_electrons": 1}], "unpaired_electrons_tried_in_either_method": [1], "starts": {"HSE06": 4, "r²SCAN": 9}, "largest_force_ev_per_angstrom": 0.041, "relaxed_positions_of_atoms_that_moved_over_0.15_angstrom": {"O28": [4.33, -0.09, 5.85], "O33": [5.08, 8.72, 1.92], "O38": [4.52, -0.01, 1.68], "O47": [5.44, 9.73, 3.81], "Ta82": [5.29, 7.81, 3.55], "Ta83": [4.95, 10.18, 0.5]}}, {"charge": "−1", "unpaired_electrons": 0, "lowest_of_the_charges_tried_at_fermi_levels": "above 1.31 eV and below 4.58 eV", "formation_energy_in_r2scan_ev": 1.76, "correction_included_in_hse06_ev": 0.07, "bonds_of_the_added_Zr": "O at 2.00, O at 2.00, O at 2.07, O at 2.08, O at 2.11, O at 2.15 Å", "unpaired_electrons_tried_in_either_method": [0], "starts": {"HSE06": 1, "r²SCAN": 9}, "largest_force_ev_per_angstrom": 0.029}, {"charge": "−2", "unpaired_electrons": 1, "carriers": "some trapped elsewhere in the film", "lowest_of_the_charges_tried_at_fermi_levels": "above 4.58 eV", "formation_energy_in_r2scan_ev": 5.51, "correction_included_in_hse06_ev": 0.25, "bonds_of_the_added_Zr": "O at 2.00, O at 2.01, O at 2.08, O at 2.08, O at 2.11, O at 2.14 Å", "atoms_with_most_spin": [{"atom": "Ta102", "spin": 0.36, "from_the_added_atom_angstrom": 6.0, "bonds": "O at 1.85, O at 2.01, O at 2.01, O at 2.06, O at 2.07, O at 2.08 Å"}, {"atom": "Ta81", "spin": 0.23, "from_the_added_atom_angstrom": 6.3, "bonds": "O at 1.92, O at 1.93, O at 1.94, O at 2.02, O at 2.04, O at 2.04 Å"}], "other_minima": [{"uncorrected_energy_over_this_in_hse06_ev": 0.06, "unpaired_electrons": 1}], "unpaired_electrons_tried_in_either_method": [1], "starts": {"HSE06": 2, "r²SCAN": 8}, "largest_force_ev_per_angstrom": 0.009, "relaxed_positions_of_atoms_that_moved_over_0.15_angstrom": {"O21": [9.31, 5.89, 2.61], "O42": [10.86, 7.95, 3.17], "Ta81": [8.93, 4.66, 4.17]}}]}